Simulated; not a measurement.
{"formula": "Sc6InBi", "space_group": "P4/mmm", "property": "a calculation that gave no result", "of": {"calculation": "magnetocrystalline anisotropy", "settings": {"functional": "r2SCAN", "self-consistent": false}}, "method": {"name": "magnetocrystalline anisotropy, for the crystal as relaxed in r²SCAN", "program": "dft"}, "notes": ["The remaining notes are on the crystal's structure and ground state.", "r²SCAN can give a metal moments that are too large, or that the real one lacks, and can choose the wrong order."], "structure": {"cell": {"a": 4.556, "c": 9.103}, "sites": [["Sc", "1a", 0, 0, 0], ["Sc", "1b", 0, 0, 0.5], ["Sc", "4i", 0, 0.5, 0.2431], ["In", "1c", 0.5, 0.5, 0], ["Bi", "1d", 0.5, 0.5, 0.5]], "relaxed_in": "r²SCAN", "starting_structure": "a calculated one from the Alexandria database"}, "ground_state": {"method": "r²SCAN", "program": "dft", "energy_above_hull_meV_per_atom": 49, "magnetic_order": "ferromagnetic"}, "notes_on_the_results": {"notes": ["The anisotropy is not settled, since the spins' response to spin–orbit coupling could not be solved."]}, "run_times": {"this_calculation": ["r²SCAN single point with force-theorem magnetic anisotropy, stopped by an error (8 atoms, 216 k-points, spin-polarised): 25 s on 16 vCPUs (AMD EPYC)."]}}